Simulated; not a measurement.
{"formula": "Fe2Pt2Cu3", "space_group": "C2/m", "property": "magnetic ground state among collinear orders", "method": {"name": "r²SCAN", "program": "dft", "known_error": "On metals of V to Ni other than oxides and halides in our tests, it told rightly whether a magnet has a net moment or is an antiferromagnet in 82 of 96, made strong magnets' net moments 14% too large on average, and gave moments to 13 of 22 that have no magnetic order. Its competing phases and elements may have used any of our builds. Put on one zero, their energies agreed within 0.13 meV per atom in nine of ten, but about one magnetic run in fifty ended in another state."}, "notes": ["The moments are spins alone, and a site's is that within a sphere whose radius is about 0.4 of its atom's shortest bond.", "A label such as Cu1 counts that element's sites, in the structure's order.", "The values with spin–orbit coupling rest on a further run, with no atom moved and the spins started along c. All the others leave it out.", "Moments that are too large can reverse the polarisation's sign, as they do in iron.", "r²SCAN puts the magnetic metals Cr, Fe and Co too low in energy beside many of their compounds, so one that has been made can seem unstable, most of all where that element is among its competing phases.", "In our tests r²SCAN made most magnetic metals' net moments too large, a few by over half. A weak moment can be several times too large, and even a large one may not be real."], "caution": "Some of these results are doubtful; see the notes after them.", "structure": {"cell": {"a": 8.243, "b": 3.686, "c": 6.023, "beta": 97.47}, "sites": [["Fe", "4i", 0.1427, 0, 0.4218], ["Pt", "4i", 0.4253, 0, 0.2816], ["Cu", "2a", 0, 0, 0], ["Cu", "4i", 0.2884, 0, 0.8654]], "relaxed_in": "r²SCAN", "starting_structure": "a calculated one from the Alexandria database"}, "values": {"magnetic_order": "ferromagnetic", "kind_of_order_is_decided_in_this_method": true, "net_moment_μB_per_formula_unit": 6.87, "magnetisation_T": 0.88, "site_moments_μB": {"Fe": 3.18, "Pt": 0.3, "Cu1": 0.04, "Cu2": 0.04}, "spin_polarisation_at_fermi_level_percent": -39, "with_spin_orbit": {"sizes_of_spin_moments_μB": {"Fe": 3.18, "Pt": 0.31}, "net_spin_moment_μB_per_formula_unit": 6.91}, "without_it_on_the_same_k_points": {"sizes_of_spin_moments_μB": {"Fe": 3.2, "Pt": 0.31}, "net_spin_moment_μB_per_formula_unit": 6.95}, "list_of_orders": [{"order": "parallel spins", "energy_meV_per_magnetic_atom": 0}, {"order": "spins opposed in none of the Fe–Fe pairs at 2.64 Å and all at 5.32 Å", "energy_meV_per_magnetic_atom": 20}, {"order": "spins opposed in 1/6 of the Fe–Fe pairs at 2.64 Å and half at 5.32 Å", "energy_meV_per_magnetic_atom": 72}, {"order": "spins opposed in all of the Fe–Fe pairs at 2.64 Å and all at 5.32 Å", "energy_meV_per_magnetic_atom": 73}]}, "ground_state": {"method": "r²SCAN", "program": "dft", "energy_above_hull_meV_per_atom": 54}, "notes_on_the_results": {"notes": ["By their coarse meshes of k-points, the list's energies can be several meV off.", "The polarisation is averaged over about 0.1 eV, and is negative since it favours the minority spin.", "This is the lowest state found from 14 collinear starts. The list's distances and energies, per Fe, are from rougher runs with fewer k-points, on the structure relaxed from parallel spins. With the two compared states relaxed and with the full k-points, the best other state lies 22 meV per Fe higher. The list leaves out further states, from +102 up."]}}